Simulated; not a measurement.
{"formula": "HfCo4Cu", "space_group": "F-43m", "property": "magnetic ground state among collinear orders", "method": {"name": "r²SCAN", "program": "dft", "known_error": "On metals of V to Ni other than oxides and halides in our tests, it told rightly whether a magnet has a net moment or is an antiferromagnet in 82 of 96, made strong magnets' net moments 14% too large on average, and gave moments to 13 of 22 that have no magnetic order. Its competing phases and elements may have used any of our builds. Put on one zero, their energies agreed within 0.13 meV per atom in nine of ten, but about one magnetic run in fifty ended in another state."}, "notes": ["The moments are spins alone, and a site's is that within a sphere whose radius is about 0.4 of its atom's shortest bond.", "The values with spin–orbit coupling rest on a further run, with no atom moved and the spins started along c. All the others leave it out.", "Moments that are too large can reverse the polarisation's sign, as they do in iron.", "r²SCAN puts the magnetic metals Cr, Fe and Co too low in energy beside many of their compounds, so one that has been made can seem unstable, most of all where that element is among its competing phases.", "In our tests r²SCAN made most magnetic metals' net moments too large, a few by over half. A weak moment can be several times too large, and even a large one may not be real."], "caution": "Some of these results are doubtful; see the notes after them.", "structure": {"cell": {"a": 6.709}, "sites": [["Hf", "4a", 0, 0, 0], ["Co", "16e", 0.625, 0.625, 0.625], ["Cu", "4c", 0.25, 0.25, 0.25]], "relaxed_in": "r²SCAN", "starting_structure": "a calculated one from the Alexandria database"}, "values": {"magnetic_order": "ferromagnetic", "kind_of_order_is_decided_in_this_method": true, "net_moment_μB_per_formula_unit": 5.8, "magnetisation_T": 0.9, "site_moments_μB": {"Hf": -0.34, "Co": 1.72, "Cu": -0.04}, "spin_polarisation_at_fermi_level_percent": -56, "with_spin_orbit": {"sizes_of_spin_moments_μB": {"Hf": 0.36, "Co": 1.69}, "net_spin_moment_μB_per_formula_unit": 5.63}, "without_it_on_the_same_k_points": {"sizes_of_spin_moments_μB": {"Hf": 0.36, "Co": 1.69}, "net_spin_moment_μB_per_formula_unit": 5.63}, "list_of_orders": [{"order": "parallel spins", "energy_meV_per_magnetic_atom": 0}, {"order": "spins opposed in 1/4 of the Co–Co pairs at 2.37 Å and half at 4.11 Å", "energy_meV_per_magnetic_atom": 79}, {"order": "spins opposed in 1/3 of the Co–Co pairs at 2.37 Å and 2/3 at 4.11 Å", "energy_meV_per_magnetic_atom": 107}, {"order": "spins opposed in 2/3 of the Co–Co pairs at 2.37 Å and 1/3 at 4.11 Å (1.4 μB on Co)", "energy_meV_per_magnetic_atom": 210}]}, "ground_state": {"method": "r²SCAN", "program": "dft", "energy_above_hull_meV_per_atom": 57}, "notes_on_the_results": {"notes": ["By their coarse meshes of k-points, the list's energies can be several meV off.", "The polarisation is averaged over about 0.1 eV, and is negative since it favours the minority spin.", "The opposed moments on Hf are too small to count in the order's name, and over 0.5 μB they would make it ferrimagnetic.", "This is the lowest state found from nine collinear starts. The list's distances and energies, per Co, are from rougher runs with fewer k-points, on the structure relaxed from parallel spins. With the two compared states relaxed and with the full k-points, the best other state lies 71 meV per Co higher. The list leaves out further states, from +110 up."]}}